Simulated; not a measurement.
{"formula": "Y2WO6", "space_group": "P2_12_12_1", "property": "doping limits", "method": {"name": "r²SCAN supercells of the charged native defects, at one k-point, corrected for their size, and set against HSE06's band edges", "program": "VASP 6.6.1, with our DFT code for the band edges and the permittivity, and pydefect 0.10.1 for the correction", "known_error": "Where two crystals' limits differed by 0.75 eV or more, the one with the lower value had reached the higher measured carrier density in 26 of 26 p-type pairs, mostly against three oxides, and 36 of 47 n-type ones, and in wide gaps the limits can be too hopeful by 0.7 eV or more."}, "notes": ["The limits are from vacancies of Y, W and O; the vacancy of a whole WO₆ ion; interstitial Y, W and O; the antisites O on Y, O on W, Y on O, W on O, W on Y and Y on W. Of the sites of O, only three were calculated. Net charges are in brackets, with any spin. With its electrons paired, each is taken at its usual charges, or, if it has none, at growing charges of both signs, up to one that is too great for it, and beyond 4 only as far as its ions' full charges lead. Unpaired electrons are tried where one of those states has a level for them. A listed state needn't be the defect's stable one anywhere in the gap, and at a high charge may include carriers that the host traps beside it. No molecular ion was calculated as an interstitial. The supercell has 72 atoms, and its images lie 10.4 Å apart. There, at one mean-value k-point, away from Γ, VASP relaxed 127 defect structures with PBEsol, and then, with r²SCAN, each defect's best at each charge that it held. A relaxation stops, often at its first step in the second functional, once it is predicted to gain under 4 meV more in the first or 8 meV in the second, and that gain is counted. One that runs out of steps may have up to 50 meV left. The size correction (after Kumagai and Oba) uses a static permittivity of 16.9 to 19.6 by axis.", "A limit is the Fermi level at which the first of these native defects costs nothing, and says nothing of whether a dopant dissolves or is shallow.", "The remaining notes are on the crystal's structure and ground state.", "A real form can lie above another if it is made at high pressure or temperature. DFT can also misrank two forms, as r²SCAN puts rutile above anatase, and hcp Co above bcc.", "In a wide-gap oxide of Ti, V, Nb, Ta, Mo or W, the gap in r²SCAN is typically 0 to 15% below the measured edge of absorption, by our tests."], "structure": {"cell": {"a": 5.22, "b": 9.049, "c": 9.905}, "sites": [["Y", "4a", 0.0196, 0.103, 0.4656], ["Y", "4a", 0.0369, 0.2195, 0.8719], ["W", "4a", 0.0392, 0.495, 0.3471], ["O", "4a", 0.0827, 0.8439, 0.0307], ["O", "4a", 0.1749, 0.9528, 0.2965], ["O", "4a", 0.1831, 0.6374, 0.8194], ["O", "4a", 0.1932, 0.6392, 0.2365], ["O", "4a", 0.2307, 0.1129, 0.0679], ["O", "4a", 0.2525, 0.4102, 0.9936]], "relaxed_in": "r²SCAN", "starting_structure": "a measured one from the Crystallography Open Database"}, "values": {"host_band_gap_eV": 4.99, "p_type_limit_above_valence_band_eV": null, "n_type_limit_below_conduction_band_eV": null, "growth_for_these_limits": "the best for each doping"}, "ground_state": {"method": "r²SCAN", "program": "our DFT code", "energy_above_hull_meV_per_atom": 16, "magnetic_order": "none"}, "notes_on_the_results": {"notes": ["Aligned by the mean electrostatic potential, HSE06's valence-band top lies 0.74 eV below r²SCAN's, and its conduction-band bottom 0.44 eV above r²SCAN's, whose gap is 3.81 eV with the supercell's settings. These values leave out spin–orbit coupling, which narrows the ground state's gap by 0.08 eV. HSE06 can make a gap this wide too narrow, and both limits too hopeful. In our tests the limits were up to 0.7 eV too hopeful in main-group oxides and nitrides, and the gaps fell shortest in salts, while those of titanates and a tantalate were about right. The chemical potentials are bounded by the crystal's competing phases, calculated in our DFT code with r²SCAN at 0 K, and by O₂ at 1000 K and 1 bar, with free energies from CODATA and the NIST-JANAF tables. Any lower form of its own formula is ignored.", "p-type limit: not settled, since the whole cell rearranged around one form of interstitial W (6+) and one form of W on O (8+), which might pin first. The structures that did settle put it at 1.51 eV or more, counted from the valence-band top into the gap. With the Fermi level at that value, the O vacancy (2+) costs nothing. This is with chemical potentials, counted from the elements at 0 K, of −8.14 eV for Y, −6.86 eV for W and −1.10 eV for O, in equilibrium with O₂ gas at 1000 K and 1 bar and solid Y₆WO₁₂ from the Materials Project.", "In that growth, with the Fermi level at the valence-band top, the formation energies, in the order in which the donors would pin it, are −3.01 eV for the O vacancy (2+), −4.40 eV for W on Y (3+), −6.69 eV for Y on O (5+), −3.91 eV for interstitial Y (3+), −6.97 eV for interstitial W (6+), −8.10 eV for W on O (8+), −4.93 eV for interstitial W (5+, spin 1/2), −5.44 eV for the WO₆ vacancy (6+), −6.05 eV for W on O (7+, spin 1/2), −3.27 eV for Y on O (4+, spin 1/2), −4.08 eV for W on O (6+), −1.12 eV for W on Y (2+, spin 1/2), −1.76 eV for W on O (5+, spin 1/2), −0.13 eV for interstitial Y (2+, spin 1/2), 1.06 eV for Y on O (3+), 1.80 eV for W on O (4+), 3.36 eV for O on W (5+, spin 3/2), 2.57 eV for O on Y (3+, spin 1), 3.74 eV for O on W (4+, spin 1), 0.94 eV for the O vacancy (+, spin 1/2), 4.73 eV for O on W (3+, spin 1/2), 4.82 eV for W on O (3+, spin 1/2), 3.29 eV for O on Y (2+, spin 1/2), 5.04 eV for Y on O (2+, spin 1/2), 6.68 eV for O on W (2+), 8.32 eV for W on O (2+), 5.14 eV for O on Y (+), 8.07 eV for O on W (+, spin 1/2), 9.99 eV for Y on O (+) and 12.26 eV for W on O (+, spin 1/2). Around the O vacancy (2+), its nearest W (at first 1.93 Å away) moves about 0.15 Å outwards, and its 2 nearest Y (at first 2.24 Å away) move about 0.15 Å outwards.", "n-type limit: not settled, since the whole cell rearranged around one form of O on Y (5−), which might pin first. The structures that did settle put it at 0.33 eV or more, counted from the conduction-band bottom into the gap. With the Fermi level at that value, the Y vacancy (3−) costs nothing. This is with chemical potentials, counted from the elements at 0 K, of −4.71 eV for Y, 0.00 eV for W and −3.39 eV for O, in equilibrium with elemental W and solid Y₆WO₁₂ from the Materials Project.", "In that growth, with the Fermi level at the conduction-band bottom, the formation energies, in the order in which the acceptors would pin it, are −0.98 eV for the Y vacancy (3−), −0.63 eV for Y on W (3−), −0.20 eV for interstitial O (2−), 0.12 eV for the W vacancy (6−), 0.74 eV for O on Y (5−), 2.39 eV for the W vacancy (5−, spin 1/2), 2.07 eV for O on Y (4−, spin 1/2), 3.43 eV for O on W (6−), 2.11 eV for the Y vacancy (2−, spin 1/2), 3.17 eV for O on Y (3−), 5.42 eV for O on W (5−, spin 1/2), 2.31 eV for Y on W (2−, spin 1/2), 7.23 eV for O on W (4−), 2.32 eV for interstitial O (−, spin 1/2), 6.09 eV for O on Y (2−, spin 1/2), 9.87 eV for O on W (3−, spin 1/2), 7.00 eV for W on O (2−), 13.10 eV for O on W (2−), 8.89 eV for O on Y (−), 9.54 eV for Y on O (−) and 15.82 eV for O on W (−, spin 1/2). For a lower form of O on W (6−) and O on W (8−) there is only a rough estimate from PBEsol, by which each would pin the Fermi level later. Around the Y vacancy (3−), its 7 nearest O (at first 2.23 to 2.56 Å away) move by up to 0.3 Å outwards.", "Y on O (3−), Y on O (2−), W on O (4−), W on O (−) and W on O (3−) are left out, since each doesn't hold that charge here, and gives electrons to the conduction band or to distant atoms. Whether a defect holds a charge was tested only in PBEsol or r²SCAN, so a state that is left out might be held with the Fermi level between r²SCAN's band edge and HSE06's. A hole or an electron in a wide orbital that is made of a band's own states is taken to move with that band's edge from r²SCAN to HSE06. The formation energies above include that change, which is 1.76 eV for Y on O (−) and 0.88 eV for W on O (2−).", "The remaining notes are on the crystal's structure and ground state.", "The crystal lies 16 meV per atom above another structure of this formula, one from the Materials Project in space group P2/c."]}, "run_times": {"this_property": ["Our DFT code, r²SCAN single point (36 atoms, 24 k-points): 27 s on 4 vCPUs (AMD EPYC).", "Our DFT code, HSE06 single point with band energies (36 atoms, 12 k-points, bands at 3 k-points): 3.7 min on 16 vCPUs (AMD EPYC).", "Our DFT code, r²SCAN single point with band energies (36 atoms, 54 k-points, bands at 4 k-points): 15 s on 16 vCPUs (AMD EPYC).", "Our DFT code, r²SCAN DFPT Γ-point phonons, permittivity and Born charges with their ground state (36 atoms, 24 k-points, further k-points of its own for the field's response): 2.8 min on 16 vCPUs (AMD EPYC).", "pydefect, finite-size charge corrections, 182 runs: 1 to 3 s each on 4 vCPUs, summing to 6.5 min.", "Its runs, timed or not, include those on the perfect crystal, and any on an element, but not those behind its hull of competing phases."]}}